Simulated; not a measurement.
{"formula": "CoSb3", "space_group": "Im-3", "property": "Raman spectrum", "method": {"name": "harmonic modes at Γ, from force constants, Born charges and Raman tensors by perturbation theory in r²SCAN, with Placzek's formula for a powder's areas at 532 nm and 300 K, off resonance", "program": "The DFT code, with our own scripts for the modes, their symmetries and their areas", "known_error": "In our tests on 40 insulators, half of 110 measured Raman lines were met within 1.4%, and nine in ten within 7%."}, "notes": ["Strongest means of largest area. Widths aren't calculated, and a narrow line may stand taller.", "The values leave out spin–orbit coupling."], "caution": "Some of these results are doubtful; see the notes after them.", "values": {"lines_allowed_by_symmetry": 8, "strongest_line_cm-1": null, "strongest_line_percent_of_area": null, "strongest_line_efficiency_1e-9_per_cm_per_sr": null, "total_efficiency_1e-9_per_cm_per_sr": null, "lines": [{"frequency_cm-1": 87, "symmetry": "Tg", "area_percent_of_strongest": null, "kinetic_energy_and_motion": "Sb 100%"}, {"frequency_cm-1": 112, "symmetry": "Tg", "area_percent_of_strongest": null, "kinetic_energy_and_motion": "Sb 100%"}, {"frequency_cm-1": 134, "symmetry": "Eg", "area_percent_of_strongest": null, "kinetic_energy_and_motion": "Sb 100%"}, {"frequency_cm-1": 151, "symmetry": "Tg", "area_percent_of_strongest": null, "kinetic_energy_and_motion": "Sb 100%"}, {"frequency_cm-1": 152, "symmetry": "Ag", "area_percent_of_strongest": null, "kinetic_energy_and_motion": "Sb 100%"}, {"frequency_cm-1": 179, "symmetry": "Ag", "area_percent_of_strongest": null, "kinetic_energy_and_motion": "Sb 100%"}, {"frequency_cm-1": 179, "symmetry": "Tg", "area_percent_of_strongest": null, "kinetic_energy_and_motion": "Sb 100%"}, {"frequency_cm-1": 186, "symmetry": "Eg", "area_percent_of_strongest": null, "kinetic_energy_and_motion": "Sb 100%"}], "optical_modes_by_where_symmetry_allows_them": {"Raman": "2Ag + 2Eg + 4Tg", "infrared": "7Tu", "neither Raman nor infrared": "2Au + 2Eu"}, "mean_electronic_permittivity": 26.54}, "measured": ["The measured highest zone-centre phonon that isn't an LO mode is 275 cm⁻¹ (quoted by Veithen and Ghosez, arXiv:cond-mat/0406418, 2004).", "A measured frequency includes anharmonicity, which a harmonic one leaves out, and a mode that the measurement doesn't see can lie higher.", "Measured: electronic permittivity 25 (skutterudite, approximate value).", "Measured: electronic permittivity 25.6 (far-infrared reflectivity).", "Measured: electronic permittivity 25 (skutterudite, approximate)."], "structure": {"cell": {"a": 9.056}, "sites": [["Co", "8c", 0.25, 0.25, 0.25], ["Sb", "24g", 0, 0.1586, 0.334]], "relaxed_in": "r²SCAN", "starting_structure": "a measured one from the Crystallography Open Database"}, "ground_state": {"method": "r²SCAN", "program": "dft", "energy_above_hull_meV_per_atom": 0, "magnetic_order": "none"}, "notes_on_the_results": {"notes": ["In r²SCAN the least direct gap is only 0.43 eV, under our limit of 0.7 eV, below which a response of third order depends strongly on the gap, and may not be converged. So the lines' areas are unsettled, and nothing that rests on them counts as a value.", "By the unsettled areas, the line of largest area, at 179 cm⁻¹ and of symmetry Ag, has an efficiency of 58718 × 10⁻⁹ per cm and steradian, and 53% of the area of all the lines. Together, they have 110147 × 10⁻⁹ per cm and steradian.", "In the vibration at 179 cm⁻¹, with the largest move of an atom taken as 0.1 Å, the first-order changes of length include +0.03 Å for Co–Sb (2.53 Å long) and −0.20 to +0.09 Å for Sb–Sb (2.87 to 3.44 Å long, and changing most at 2.87).", "With a least direct gap of only 0.43 eV in r²SCAN, the Raman strengths are rough, and in our test a gap of 1.2 eV gave ZnO the wrong strongest line. They grow fast as a gap narrows, so any error in the gap shows in them, and a laser of 2.33 eV that is near the real gap, or above it, gives other strengths, by resonance.", "A separate calculation of its harmonic spectrum, by frozen waves, found no imaginary mode at its own wavevectors.", "The remaining notes are on the crystal's structure and ground state.", "In r²SCAN, a gap as narrow as this crystal's is often half the real one, or less."]}, "run_times": {"this_property": ["r²SCAN DFPT Γ-point phonons, permittivity and Born charges with their ground state (16 atoms, 5×5×5 k-mesh, 9×9×9 k-mesh for the density and further k-points of its own for the field's response): 2.6 min on 16 vCPUs (AMD EPYC).", "r²SCAN DFPT Raman tensors and χ⁽²⁾ with their ground state (16 atoms, 3×3×3 k-mesh, 8×8×8 k-mesh for the density and further k-points of its own for the field's response): 7.7 min on 16 vCPUs (AMD EPYC).", "Together these used 2.7 vCPU-hours."]}}